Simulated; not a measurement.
{"formula": "Sr2Au5Ga3", "space_group": "P-4m2", "property": "optical response and colour of a metal", "method": {"name": "r²SCAN", "program": "dft", "known_error": "In our tests on 21 metals, its reflectance near 633 nm missed the measured one by 4 percentage points in the median, but by 19 to 28 in copper, TiN and AuAl₂, and in an earlier test by 38 in VN."}, "notes": ["The spectrum is that of independent particles, without local fields or spin–orbit coupling. The free electrons' damping isn't calculated, but taken as 0.1 eV. The transitions between bands are smeared by 0.1 eV, and their lifetimes, which would smooth peaks and dips, are left out.", "A reflectance is a flat surface's at normal incidence, and the colour is that of its mirror reflection in daylight. They and ε are means over polarisations. The film is free-standing and has that mean ε, and the sunlight is AM1.5G. The sphere is far smaller than the wavelength, and a value for a range is a mean over photon energy.", "r²SCAN puts the filled d bands of Au too high, so any transitions from them begin too low, in a true metal by some tenths of an eV.", "The lowest plasmon is taken as the first energy at which ε₁ rises through zero with an ε₂ under 2, or under 5 if that zero is sharp. The strongest peak of energy loss can lie far higher. Over 8 eV ε₁ often grazes zero, so the plasmon can be many eV wide, and another zero could have counted. Its energy hasn't been tested against measurement."], "values": {"unscreened_plasma_energy_of_free_electrons_eV": 4.89, "least_unscreened_plasma_energy_over_polarisations_eV": 2.5, "polarisation_of_plasmon_and_onset": "across c", "lowest_plasmon_eV": 8.39, "interband_onset_eV": null, "reflectance_percent": {"450 nm": 54, "550 nm": 64, "633 nm": 68, "650 nm": 68}, "permittivity_at_633_nm": {"ε1": -12, "ε2": 17}, "interband_ε2": {"0.5 eV": 33, "0.75 eV": 44, "1 eV": 49, "1.25 eV": 34, "1.5 eV": 24, "2 eV": 16, "3 eV": 7.2, "5 eV": 6.7}, "plasmonic_quality_−ε1/ε2_at_633_nm": 0.71, "colour_CIELAB": {"L*": 84, "a*": -3, "b*": 9, "C*": 9}, "sunlight_absorbed_by_an_opaque_piece_percent": 33, "daylight_through_a_10_nm_film_percent": 29, "width_of_hyperbolic_range_eV": 0.3, "absorption_of_a_small_sphere_in_water_um2_per_um3": {"400 to 700 nm": 25, "700 to 1350 nm": 4.8}, "mean_interband_ε2_from_800_to_2500_nm": 38}, "structure": {"cell": {"a": 4.361, "c": 11.432}, "sites": [["Sr", "2g", 0, 0.5, 0.2455], ["Au", "1a", 0, 0, 0], ["Au", "1b", 0.5, 0.5, 0], ["Au", "1c", 0.5, 0.5, 0.5], ["Au", "2g", 0, 0.5, 0.8443], ["Ga", "1d", 0, 0, 0.5], ["Ga", "2g", 0, 0.5, 0.6261]], "relaxed_in": "r²SCAN", "starting_structure": "a calculated one from the Alexandria database"}, "ground_state": {"method": "r²SCAN", "program": "dft", "energy_above_hull_meV_per_atom": 61, "magnetic_order": "none"}, "notes_on_the_results": {"notes": ["The free electrons' plasma energy is 4.89 eV (5.7 across c and 2.5 along c). The plasmon is given for light polarised across c, where the crystal conducts best. With the transitions between bands, the lowest plasmon lies at 8.39 eV, where that polarisation's ε₁ rises through zero and ε₂, with the free electrons' part, is 2.0.", "Up to 8 eV, the mean ε₂ of the transitions between bands has a local peak of 49 at 0.9 eV. For light polarised across c, the ε₂ of the transitions between bands is already over 1 at 0.3 eV, the lowest energy that is looked at, so no onset is given. A clear window, in which it stays under 1 just above the plasmon, is looked for only where the plasmon lies under 5 eV.", "At 633 nm, depending on the polarisation, it reflects 67% across c and 71% along c, a contrast of 4 points.", "The absorption of a small sphere of it in water has no strong, clear peak between 0.5 and 5 eV, but rises to 75 μm² per μm³ by 5 eV. The sphere's plasmon needs ε₁ near −3.5 and a small ε₂.", "From 0.44 eV to 0.74 eV the crystal is hyperbolic: ε₁ is negative for one polarisation and positive for another, and in both larger in size than ε₂. The loss matters least at 0.55 eV, where ε is −81 + 54i across c and 51 + 34i along c. Its lower end is set by the positive ε₁, and just beyond it ε is 33 + 33i along c. Its upper end is set by the negative ε₁, and just beyond it ε is −44 + 44i across c.", "The remaining notes are on the crystal's structure and ground state.", "Another structure of this formula, one from Alexandria in space group Ibam, lies 54 meV per atom below the crystal."]}, "run_times": {"this_property": ["r²SCAN single point with independent-particle optics (10 atoms, 294 k-points, 147-point k-mesh for the optics, 152 bands, k·p interpolation between the k-points): 2.6 min on 4 vCPUs (Intel Xeon)."]}}